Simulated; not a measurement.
{"formula": "CsMgI3", "space_group": "P6_3/mmc", "property": "electronic permittivity and Born charges", "method": {"name": "HSE06 perturbation theory, with the ions held, on the structure from r²SCAN+rVV10", "program": "dft", "known_error": "In our tests of HSE06 on 19 crystals without moments, the electronic permittivity was typically 2% from the measured one, and at worst 35% too low."}, "notes": ["Those differ slightly, which adds to the error of any difference between the runs, and can by itself fail a check.", "The indices and the reflectance, at normal incidence, hold well below the gap and above the vibrations, and the polarisability is by Clausius and Mossotti's relation. A single permittivity is a mean over directions, and the single index and the reflectance follow from the mean electronic permittivity. The principal indices are listed lowest first, and the birefringence is their spread.", "Tensors have x along a and y in the plane of a and b, and a Born tensor is that of the atom at its site's listed position, with a row for each direction of the field.", "The structure's stability wasn't tested in HSE06.", "The values leave out spin–orbit coupling.", "The remaining notes are on the crystal's structure and ground state.", "The gap of a halide in r²SCAN+rVV10 is typically 25 to 35% too narrow, by our tests."], "caution": "Some of these results are doubtful; see the notes after them.", "structure": {"cell": {"a": 8.164, "c": 6.942}, "sites": [["Cs", "2c", "1/3", "2/3", 0.25], ["Mg", "2a", 0, 0, 0], ["I", "6h", 0.8347, 0.6694, 0.25]], "relaxed_in": "r²SCAN+rVV10", "starting_structure": "a calculated one from the Materials Project"}, "values": {"electronic_permittivity": 3.48, "refractive_index": 1.87, "principal_refractive_indices": [1.86, 1.86, 1.878], "birefringence": 0.018, "reflectance_below_the_gap": 0.091, "electronic_polarisability_Å3_per_formula_unit": 21.7, "electronic_permittivity_tensor": [[3.46, 0, 0], [0, 3.46, 0], [0, 0, 3.53]], "born_charges_e": [{"site": "Cs", "mean": 1.44, "tensor": [[1.48, 0, 0], [0, 1.48, 0], [0, 0, 1.35]]}, {"site": "Mg", "mean": 2.15, "tensor": [[1.94, 0, 0], [0, 1.94, 0], [0, 0, 2.57]]}, {"site": "I", "mean": -1.2, "tensor": [[-0.84, 0, 0], [0, -1.44, 0], [0, 0, -1.31]]}]}, "ground_state": {"method": "r²SCAN+rVV10", "program": "dft", "energy_above_hull_meV_per_atom": 0, "magnetic_order": "none"}, "notes_on_the_results": {"notes": ["The field's k-mesh was a little too coarse. So HSE06's response is corrected by two thirds of the change that r²SCAN shows from that mesh to a converged one, since HSE06's electronic permittivity changed by about that share in our tests. Uncorrected, the mean electronic permittivity is 3.44.", "The remaining notes are on the crystal's structure and ground state.", "Learned potentials relaxed some other structures of this formula and put them higher, and DFT didn't calculate them, so one may still be lower."]}, "run_times": {"this_property": ["HSE06 single point (10 atoms, 12 k-points): 10 s on 16 vCPUs (AMD EPYC).", "HSE06 DFPT permittivity and Born charges with their ground state (10 atoms, 12 k-points): 6.5 min on 16 vCPUs (AMD EPYC).", "r²SCAN DFPT permittivity and Born charges with their ground state (10 atoms, 12 k-points): 1.7 min on 4 vCPUs (AMD EPYC).", "r²SCAN DFPT permittivity and Born charges with their ground state (10 atoms, 36 k-points, further k-points of its own for the field's response): 85 s on 4 vCPUs (AMD EPYC).", "Together these used 2.0 vCPU-hours."]}}